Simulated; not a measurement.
{"formula": "PbPdCl4", "space_group": "I-4m2", "property": "Bader charges", "method": {"name": "r²SCAN+rVV10, with Bader's analysis of the density", "program": "our DFT code", "known_error": "In our tests on over 100 crystals, our DFT code's and VASP's mean charges of an element differed by 0.01 e in the median, and by about 0.3 e at most, in perchlorates, where our DFT code's match a calculation with all the electrons."}, "notes": ["A Bader charge is not an oxidation state: in a salt it's usually smaller, and in an alloy it also counts how the atoms share the space.", "Our own script averages the atoms' charges, and gives any maximum of the density on a bond between two like atoms of a non-metal or metalloid to those atoms.", "The values leave out spin–orbit coupling.", "The remaining notes are on the crystal's structure and ground state.", "In our tests on compounds of Rh, Ir, Pd, Pt or Au with oxygen or a halogen, the gap in r²SCAN+rVV10 was typically 30 to 50% narrower than HSE06's, which may itself be too wide."], "values": {"mean_charges_e": {"Pb": 1.38, "Pd": 0.67, "Cl": -0.51}, "mean_basin_volumes_Å3": {"Pb": 22.9, "Pd": 22.0, "Cl": 28.9}}, "structure": {"cell": {"a": 6.789, "c": 7.168}, "sites": [["Pb", "2a", 0, 0, 0], ["Pd", "2c", 0, 0.5, 0.25], ["Cl", "8h", 0.2401, 0.7401, 0.25]], "relaxed_in": "r²SCAN+rVV10", "starting_structure": "a calculated one from the Alexandria database"}, "ground_state": {"method": "r²SCAN+rVV10", "program": "our DFT code", "energy_above_hull_meV_per_atom": 69, "magnetic_order": "none"}, "notes_on_the_results": {"notes": ["The basins leave out 3% of the cell, where the density is under 0.001 electrons per bohr³."]}, "run_times": {"this_property": ["Our DFT code, r²SCAN+rVV10 single point with Bader charges (6 atoms, 256 k-points): 19 s on 4 vCPUs (Intel Xeon)."]}}